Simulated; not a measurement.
{"formula": "La5Si3", "space_group": "P6_3/mcm", "property": "electron–phonon coupling and superconductivity", "method": {"name": "An attempt at harmonic phonons and their coupling to the electrons by linear response in r²SCAN, without spin–orbit coupling", "program": "dft", "known_error": "In our tests, several metals that have been made had an imaginary phonon in PBEsol, and of the 48 that didn't, three had one in r²SCAN."}, "notes": ["The run wasn't on the structure given, but on the one to which it relaxes again in r²SCAN without moments.", "The remaining notes are on the crystal's structure and ground state.", "A real form can lie above another if it is made at high pressure or temperature. DFT can also misrank two forms, as r²SCAN puts rutile above anatase, and hcp Co above bcc.", "r²SCAN can give a metal moments that are too large, or that the real one lacks, and can choose the wrong order."], "caution": "The crystal's structure or ground state is in some doubt; see the notes after the results.", "values": {"electron_phonon_coupling_lambda": null, "superconducting_temperature_K": null}, "structure": {"cell": {"a": 9.05, "c": 6.808}, "sites": [["La", "4d", "1/3", "2/3", 0], ["La", "6g", 0.2611, 0, 0.25], ["Si", "6g", 0.6147, 0, 0.25]], "relaxed_in": "r²SCAN", "starting_structure": "a calculated one from the Materials Project"}, "ground_state": {"method": "r²SCAN", "program": "dft", "energy_above_hull_meV_per_atom": 31, "magnetic_order": "ferromagnetic", "kind_of_order_is_decided_in_this_method": false}, "notes_on_the_results": {"notes": ["No value is given. The ground state has moments, which a run in PBEsol didn't keep, and this calculation is of the crystal without them.", "In r²SCAN it has an imaginary harmonic phonon, of 5.3i meV at Γ. The crystal may distort, or be held by its atoms' own motion, or the functional may be wrong. Over the two modes of that frequency, La has 61% of the atoms' mean square displacement and Si 39%. That displacement is 61% along c and 39% in the plane of a and b. Of the mean square motion between La and its nearest neighbours (Si and La), 2% is along the bonds and the rest across them.", "The remaining notes are on the crystal's structure and ground state.", "The crystal lies 31 meV per atom above another structure of this formula, a measured one (COD 1531377) in space group I4/mcm.", "The magnetic order is undecided, since the lowest states are too close to rank with confidence."]}, "run_times": {"this_property": ["r²SCAN single point, 2 runs (16 atoms): 14 s (36 k-points) and 28 s (252 k-points) on 4 vCPUs (AMD EPYC).", "r²SCAN relaxation (16 atoms, 96 k-points, 7 steps): 20 s on 16 vCPUs (AMD EPYC).", "r²SCAN DFPT electron–phonon coupling with its ground state, Boltzmann resistivity and Eliashberg equations, stopped early after an imaginary phonon (16 atoms, 4×4×4 k-mesh, 2×2×2 q-mesh): 2.4 min on 60 vCPUs (AMD EPYC).", "Together these used 2.5 vCPU-hours."]}}